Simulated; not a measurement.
{"series": "the step X–H → bare X + H on a nearby anion (X is the site's own atom), at the dangling bonds in a stack of Al₂O₃ on Al₀.₂₅Ga₀.₇₅N(0001)", "what_changes": "the site", "about": "These values are gathered from the members' own records, and the series may have further members that aren't given here. A pair of members is compared in the methods that have both. The methods disagree on it if two put it in opposite orders, each by more than any stated margin, and it's otherwise too close to tell if one is within that margin. Signs are counted likewise. A percentage is null where the mean size is within the margin. Agreement between methods doesn't show that they're right.", "quantities": [{"quantity": "the barrier from the start, in eV", "methods_and_checks": ["Plane-wave PAW DFT, with waves that fade out about a cutoff of 510 eV and end at 561, the one k-point (¼, ¼, ¼) and 0.01 eV of Gaussian smearing. A learned potential proposed each route, and r²SCAN and HSE06 each relaxed its ends and its elastic band, unless a member's note says otherwise. The other hybrids are single points on HSE06's path, and the other functionals on r²SCAN's. Each member has its own lowest route, so the partner atoms can differ, as well as what the series changes. A route has a start and an end. Each is this route's own local minimum, with the reactants or the products side by side, and their lowest form can lie well under it. Against 10 measured activation energies of H₂'s reaction with dangling bonds and of the H's loss, with zero-point terms, HSE06 was 0.35 eV off on average (16% of their size). That missed our marks, but beat predicting no change between like cases. The others' mean misses were: HISS 0.36 eV (17%), r²SCAN 0.39 eV (18%). At the Si and Ge of a channel, its barriers counted from H₂ in the gas were on average 0.33 eV too low (21%), and its energies to free an H atom 0.48 eV too high (18%). Some of the measured barriers count from H₂ dissolved in the oxide, which could move that first error by 0.1 eV (6%) either way. Those are all in Si, SiGe, SiC or SiO₂, and no other material's, passivant's or step's energy was checked. On Al₂O₃ on Al₀.₂₅Ga₀.₇₅N(0001): The disorder of so small a cell leaves a built-in field of about 0.6 V/nm in the film, in HSE06, which shifts its levels with depth. The Al₂O₃ has partly ordered, following the crystal, with its O in five planes, so it is no true glass, though its band edges are taken as the glass's."], "members": [{"member": "a dangling bond on Ga, backed by three N, at H159, 0.9 Å into the Al₀.₂₅Ga₀.₇₅N from interface 1, the Ga face, (0001), of Al₀.₂₅Ga₀.₇₅N under Al₂O₃", "HSE06": 2.48, "HISS": 2.69, "r²SCAN": 2.37, "RPBE": 2.27}, {"member": "a dangling bond on N, backed by three Al, at H168, 1.1 Å into the Al₀.₂₅Ga₀.₇₅N from interface 2, the N face, (000-1), of Al₀.₂₅Ga₀.₇₅N under Al₂O₃", "HSE06": 1.6, "HISS": 1.79, "r²SCAN": 1.58, "RPBE": 1.37}, {"member": "a dangling bond on N, backed by three Ga, at H166, 1.0 Å into the Al₀.₂₅Ga₀.₇₅N from interface 2, the N face, (000-1), of Al₀.₂₅Ga₀.₇₅N under Al₂O₃", "HSE06": 1.76, "HISS": 1.8, "r²SCAN": 1.75, "RPBE": 1.76}, {"member": "a dangling bond on N, backed by two Ga and one Al, at H167, 1.1 Å into the Al₀.₂₅Ga₀.₇₅N from interface 2, the N face, (000-1), of Al₀.₂₅Ga₀.₇₅N under Al₂O₃", "note": "In r²SCAN the end lies under 0.03 eV below the top, and so is hardly a minimum.", "HSE06": 2.15, "HISS": 2.28, "r²SCAN": 2.15, "RPBE": 2.06}], "agreement": {"margin": 0.05, "all methods": {"on_each_member's_sign": {"agree": 4, "disagree": 0}, "on_each_pair's_order": {"agree": 5, "disagree": 0, "too_close_to_tell": 1}}, "HISS against HSE06": {"on_each_member's_sign": {"agree": 4, "disagree": 0}, "on_each_pair's_order": {"agree": 5, "disagree": 0, "too_close_to_tell": 1}, "mean_difference": 0.142, "mean_absolute_difference_as_percent_of_the_mean_size": 7.1, "mean_absolute_difference_in_changes_between_members_as_percent_of_their_mean_size": 18.8}, "r²SCAN against HSE06": {"on_each_member's_sign": {"agree": 4, "disagree": 0}, "on_each_pair's_order": {"agree": 6, "disagree": 0}, "mean_difference": -0.035, "mean_absolute_difference_as_percent_of_the_mean_size": 1.8, "mean_absolute_difference_in_changes_between_members_as_percent_of_their_mean_size": 11.2}, "RPBE against HSE06": {"on_each_member's_sign": {"agree": 4, "disagree": 0}, "on_each_pair's_order": {"agree": 6, "disagree": 0}, "mean_difference": -0.132, "mean_absolute_difference_as_percent_of_the_mean_size": 6.6, "mean_absolute_difference_in_changes_between_members_as_percent_of_their_mean_size": 26.7}}}, {"quantity": "the reverse barrier, in eV", "methods_and_checks": ["Plane-wave PAW DFT, with waves that fade out about a cutoff of 510 eV and end at 561, the one k-point (¼, ¼, ¼) and 0.01 eV of Gaussian smearing. A learned potential proposed each route, and r²SCAN and HSE06 each relaxed its ends and its elastic band, unless a member's note says otherwise. The other hybrids are single points on HSE06's path, and the other functionals on r²SCAN's. Each member has its own lowest route, so the partner atoms can differ, as well as what the series changes. A route has a start and an end. Each is this route's own local minimum, with the reactants or the products side by side, and their lowest form can lie well under it. Against 10 measured activation energies of H₂'s reaction with dangling bonds and of the H's loss, with zero-point terms, HSE06 was 0.35 eV off on average (16% of their size). That missed our marks, but beat predicting no change between like cases. The others' mean misses were: HISS 0.36 eV (17%), r²SCAN 0.39 eV (18%). At the Si and Ge of a channel, its barriers counted from H₂ in the gas were on average 0.33 eV too low (21%), and its energies to free an H atom 0.48 eV too high (18%). Some of the measured barriers count from H₂ dissolved in the oxide, which could move that first error by 0.1 eV (6%) either way. Those are all in Si, SiGe, SiC or SiO₂, and no other material's, passivant's or step's energy was checked. On Al₂O₃ on Al₀.₂₅Ga₀.₇₅N(0001): The disorder of so small a cell leaves a built-in field of about 0.6 V/nm in the film, in HSE06, which shifts its levels with depth. The Al₂O₃ has partly ordered, following the crystal, with its O in five planes, so it is no true glass, though its band edges are taken as the glass's."], "members": [{"member": "a dangling bond on Ga, backed by three N, at H159, 0.9 Å into the Al₀.₂₅Ga₀.₇₅N from interface 1, the Ga face, (0001), of Al₀.₂₅Ga₀.₇₅N under Al₂O₃", "HSE06": 0.77, "HISS": 0.84, "r²SCAN": 0.66, "RPBE": 0.69}, {"member": "a dangling bond on N, backed by three Al, at H168, 1.1 Å into the Al₀.₂₅Ga₀.₇₅N from interface 2, the N face, (000-1), of Al₀.₂₅Ga₀.₇₅N under Al₂O₃", "HSE06": 0.39, "HISS": 0.49, "r²SCAN": 0.34, "RPBE": 0.24}, {"member": "a dangling bond on N, backed by three Ga, at H166, 1.0 Å into the Al₀.₂₅Ga₀.₇₅N from interface 2, the N face, (000-1), of Al₀.₂₅Ga₀.₇₅N under Al₂O₃", "HSE06": 0.11, "HISS": 0.16, "r²SCAN": 0.08, "RPBE": 0.02}, {"member": "a dangling bond on N, backed by two Ga and one Al, at H167, 1.1 Å into the Al₀.₂₅Ga₀.₇₅N from interface 2, the N face, (000-1), of Al₀.₂₅Ga₀.₇₅N under Al₂O₃", "note": "In r²SCAN the end lies under 0.03 eV below the top, and so is hardly a minimum.", "HSE06": 0.06, "HISS": 0.12, "r²SCAN": 0.03, "RPBE": 0.0}], "agreement": {"margin": 0.05, "all methods": {"on_each_member's_sign": {"agree": 2, "disagree": 0, "too_close_to_tell": 2}, "on_each_pair's_order": {"agree": 5, "disagree": 0, "too_close_to_tell": 1}}, "HISS against HSE06": {"on_each_member's_sign": {"agree": 4, "disagree": 0}, "on_each_pair's_order": {"agree": 5, "disagree": 0, "too_close_to_tell": 1}, "mean_difference": 0.07, "mean_absolute_difference_as_percent_of_the_mean_size": 21.1, "mean_absolute_difference_in_changes_between_members_as_percent_of_their_mean_size": 6.6}, "r²SCAN against HSE06": {"on_each_member's_sign": {"agree": 3, "disagree": 0, "too_close_to_tell": 1}, "on_each_pair's_order": {"agree": 5, "disagree": 0, "too_close_to_tell": 1}, "mean_difference": -0.055, "mean_absolute_difference_as_percent_of_the_mean_size": 16.5, "mean_absolute_difference_in_changes_between_members_as_percent_of_their_mean_size": 10.8}, "RPBE against HSE06": {"on_each_member's_sign": {"agree": 2, "disagree": 0, "too_close_to_tell": 2}, "on_each_pair's_order": {"agree": 5, "disagree": 0, "too_close_to_tell": 1}, "mean_difference": -0.095, "mean_absolute_difference_as_percent_of_the_mean_size": 28.6, "mean_absolute_difference_in_changes_between_members_as_percent_of_their_mean_size": 11.6}}}, {"quantity": "the reaction energy, in eV", "methods_and_checks": ["Plane-wave PAW DFT, with waves that fade out about a cutoff of 510 eV and end at 561, the one k-point (¼, ¼, ¼) and 0.01 eV of Gaussian smearing. A learned potential proposed each route, and r²SCAN and HSE06 each relaxed its ends and its elastic band, unless a member's note says otherwise. The other hybrids are single points on HSE06's path, and the other functionals on r²SCAN's. Each member has its own lowest route, so the partner atoms can differ, as well as what the series changes. A route has a start and an end. Each is this route's own local minimum, with the reactants or the products side by side, and their lowest form can lie well under it. Against 10 measured activation energies of H₂'s reaction with dangling bonds and of the H's loss, with zero-point terms, HSE06 was 0.35 eV off on average (16% of their size). That missed our marks, but beat predicting no change between like cases. The others' mean misses were: HISS 0.36 eV (17%), r²SCAN 0.39 eV (18%). At the Si and Ge of a channel, its barriers counted from H₂ in the gas were on average 0.33 eV too low (21%), and its energies to free an H atom 0.48 eV too high (18%). Some of the measured barriers count from H₂ dissolved in the oxide, which could move that first error by 0.1 eV (6%) either way. Those are all in Si, SiGe, SiC or SiO₂, and no other material's, passivant's or step's energy was checked. On Al₂O₃ on Al₀.₂₅Ga₀.₇₅N(0001): The disorder of so small a cell leaves a built-in field of about 0.6 V/nm in the film, in HSE06, which shifts its levels with depth. The Al₂O₃ has partly ordered, following the crystal, with its O in five planes, so it is no true glass, though its band edges are taken as the glass's."], "members": [{"member": "a dangling bond on Ga, backed by three N, at H159, 0.9 Å into the Al₀.₂₅Ga₀.₇₅N from interface 1, the Ga face, (0001), of Al₀.₂₅Ga₀.₇₅N under Al₂O₃", "HSE06": 1.71, "HISS": 1.85, "r²SCAN": 1.71, "RPBE": 1.58}, {"member": "a dangling bond on N, backed by three Al, at H168, 1.1 Å into the Al₀.₂₅Ga₀.₇₅N from interface 2, the N face, (000-1), of Al₀.₂₅Ga₀.₇₅N under Al₂O₃", "HSE06": 1.21, "HISS": 1.3, "r²SCAN": 1.24, "RPBE": 1.13}, {"member": "a dangling bond on N, backed by three Ga, at H166, 1.0 Å into the Al₀.₂₅Ga₀.₇₅N from interface 2, the N face, (000-1), of Al₀.₂₅Ga₀.₇₅N under Al₂O₃", "HSE06": 1.65, "HISS": 1.64, "r²SCAN": 1.67, "RPBE": 1.74}, {"member": "a dangling bond on N, backed by two Ga and one Al, at H167, 1.1 Å into the Al₀.₂₅Ga₀.₇₅N from interface 2, the N face, (000-1), of Al₀.₂₅Ga₀.₇₅N under Al₂O₃", "note": "In r²SCAN the end lies under 0.03 eV below the top, and so is hardly a minimum.", "HSE06": 2.09, "HISS": 2.16, "r²SCAN": 2.12, "RPBE": 2.06}], "agreement": {"margin": 0.05, "all methods": {"on_each_member's_sign": {"agree": 4, "disagree": 0}, "on_each_pair's_order": {"agree": 5, "disagree": 1}}, "HISS against HSE06": {"on_each_member's_sign": {"agree": 4, "disagree": 0}, "on_each_pair's_order": {"agree": 6, "disagree": 0}, "mean_difference": 0.0725, "mean_absolute_difference_as_percent_of_the_mean_size": 4.7, "mean_absolute_difference_in_changes_between_members_as_percent_of_their_mean_size": 17.4}, "r²SCAN against HSE06": {"on_each_member's_sign": {"agree": 4, "disagree": 0}, "on_each_pair's_order": {"agree": 5, "disagree": 0, "too_close_to_tell": 1}, "mean_difference": 0.02, "mean_absolute_difference_as_percent_of_the_mean_size": 1.2, "mean_absolute_difference_in_changes_between_members_as_percent_of_their_mean_size": 3.7}, "RPBE against HSE06": {"on_each_member's_sign": {"agree": 4, "disagree": 0}, "on_each_pair's_order": {"agree": 5, "disagree": 1}, "mean_difference": -0.0375, "mean_absolute_difference_as_percent_of_the_mean_size": 5.0, "mean_absolute_difference_in_changes_between_members_as_percent_of_their_mean_size": 26.3}}}, {"quantity": "the top's height over the separated reactants, with the site neutral, any molecule in the gas and any carrier at the band edge of Al₀.₂₅Ga₀.₇₅N, in eV", "methods_and_checks": ["Plane-wave PAW DFT, with waves that fade out about a cutoff of 510 eV and end at 561, the one k-point (¼, ¼, ¼) and 0.01 eV of Gaussian smearing. A learned potential proposed each route, and r²SCAN and HSE06 each relaxed its ends and its elastic band, unless a member's note says otherwise. The other hybrids are single points on HSE06's path, and the other functionals on r²SCAN's. Each member has its own lowest route, so the partner atoms can differ, as well as what the series changes. A route has a start and an end. Each is this route's own local minimum, with the reactants or the products side by side, and their lowest form can lie well under it. Against 10 measured activation energies of H₂'s reaction with dangling bonds and of the H's loss, with zero-point terms, HSE06 was 0.35 eV off on average (16% of their size). That missed our marks, but beat predicting no change between like cases. The others' mean misses were: HISS 0.36 eV (17%), r²SCAN 0.39 eV (18%). At the Si and Ge of a channel, its barriers counted from H₂ in the gas were on average 0.33 eV too low (21%), and its energies to free an H atom 0.48 eV too high (18%). Some of the measured barriers count from H₂ dissolved in the oxide, which could move that first error by 0.1 eV (6%) either way. Those are all in Si, SiGe, SiC or SiO₂, and no other material's, passivant's or step's energy was checked. On Al₂O₃ on Al₀.₂₅Ga₀.₇₅N(0001): The disorder of so small a cell leaves a built-in field of about 0.6 V/nm in the film, in HSE06, which shifts its levels with depth. The Al₂O₃ has partly ordered, following the crystal, with its O in five planes, so it is no true glass, though its band edges are taken as the glass's."], "members": [{"member": "a dangling bond on Ga, backed by three N, at H159, 0.9 Å into the Al₀.₂₅Ga₀.₇₅N from interface 1, the Ga face, (0001), of Al₀.₂₅Ga₀.₇₅N under Al₂O₃", "HSE06": 2.48, "HISS": 2.69, "r²SCAN": 2.37, "RPBE": 2.27}, {"member": "a dangling bond on N, backed by three Al, at H168, 1.1 Å into the Al₀.₂₅Ga₀.₇₅N from interface 2, the N face, (000-1), of Al₀.₂₅Ga₀.₇₅N under Al₂O₃", "HSE06": 1.6, "HISS": 1.79, "r²SCAN": 1.58, "RPBE": 1.37}, {"member": "a dangling bond on N, backed by three Ga, at H166, 1.0 Å into the Al₀.₂₅Ga₀.₇₅N from interface 2, the N face, (000-1), of Al₀.₂₅Ga₀.₇₅N under Al₂O₃", "HSE06": 1.76, "HISS": 1.8, "r²SCAN": 1.75, "RPBE": 1.76}, {"member": "a dangling bond on N, backed by two Ga and one Al, at H167, 1.1 Å into the Al₀.₂₅Ga₀.₇₅N from interface 2, the N face, (000-1), of Al₀.₂₅Ga₀.₇₅N under Al₂O₃", "note": "In r²SCAN the end lies under 0.03 eV below the top, and so is hardly a minimum.", "HSE06": 2.15, "HISS": 2.28, "r²SCAN": 2.15, "RPBE": 2.06}], "agreement": {"margin": 0.05, "all methods": {"on_each_member's_sign": {"agree": 4, "disagree": 0}, "on_each_pair's_order": {"agree": 5, "disagree": 0, "too_close_to_tell": 1}}, "HISS against HSE06": {"on_each_member's_sign": {"agree": 4, "disagree": 0}, "on_each_pair's_order": {"agree": 5, "disagree": 0, "too_close_to_tell": 1}, "mean_difference": 0.142, "mean_absolute_difference_as_percent_of_the_mean_size": 7.1, "mean_absolute_difference_in_changes_between_members_as_percent_of_their_mean_size": 18.8}, "r²SCAN against HSE06": {"on_each_member's_sign": {"agree": 4, "disagree": 0}, "on_each_pair's_order": {"agree": 6, "disagree": 0}, "mean_difference": -0.035, "mean_absolute_difference_as_percent_of_the_mean_size": 1.8, "mean_absolute_difference_in_changes_between_members_as_percent_of_their_mean_size": 11.2}, "RPBE against HSE06": {"on_each_member's_sign": {"agree": 4, "disagree": 0}, "on_each_pair's_order": {"agree": 6, "disagree": 0}, "mean_difference": -0.132, "mean_absolute_difference_as_percent_of_the_mean_size": 6.6, "mean_absolute_difference_in_changes_between_members_as_percent_of_their_mean_size": 26.7}}}]}